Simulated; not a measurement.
{"formula": "HfNbMo", "space_group": "Imma", "property": "electric field gradients and quadrupole couplings", "method": {"name": "r²SCAN", "program": "dft", "known_error": "In our tests on 74 crystals, 83 quadrupole couplings of various elements lay typically 10% from the measured ones, and within 25% four times in five, though small ones can be far off."}, "notes": ["The gradients are for atoms at rest. Vzz is the tensor's principal value of largest size. A coupling is the size of eQVzz/h, for the isotope's tabulated quadrupole moment Q (Stone, IAEA, INDC(NDS)-0833, 2021).", "Spin–orbit coupling is left out, which can move the gradients at and beside Hf. In our tests it moved some heavy elements' by next to nothing, and Bi's in Bi₂Se₃ by over half."], "caution": "Some of these results are doubtful; see the notes after them.", "values": {"sites": {"Hf": {"Vzz_1e21_V_per_m2": 1.14, "asymmetry": 0.01, "isotope": "177Hf", "quadrupole_coupling_size_MHz": 92.9, "highest_NQR_line_MHz": 19.9}, "Nb": {"Vzz_1e21_V_per_m2": 2.87, "asymmetry": 0.2, "Vzz_axis": "at 49° to its shortest bond (to Mo)", "isotope": "93Nb", "quadrupole_coupling_size_MHz": 22.2, "highest_NQR_line_MHz": 3.68}, "Mo": {"Vzz_1e21_V_per_m2": 6.69, "asymmetry": 0.18, "isotope": "95Mo", "quadrupole_coupling_size_MHz": 3.56, "highest_NQR_line_MHz": 1.06}}}, "structure": {"cell": {"a": 5.348, "b": 5.528, "c": 7.633}, "sites": [["Hf", "4e", 0, 0.25, 0.6238], ["Nb", "4a", 0, 0, 0], ["Mo", "4c", 0.25, 0.25, 0.25]], "relaxed_in": "r²SCAN", "starting_structure": "a calculated one from the Alexandria database"}, "ground_state": {"method": "r²SCAN", "program": "dft", "energy_above_hull_meV_per_atom": 5, "magnetic_order": "none"}, "notes_on_the_results": {"notes": ["By Löwdin's projections, Nb's d orbitals hold 4.43 electrons, and dxy + dx²−y² − (dxz + dyz)/2 − dz² is −0.07, with z along the axis of Vzz. These counts move charge from anions to cations, so they compare only between sites with like neighbours, and to about 0.03 electron. A positive imbalance makes Vzz more positive, but uneven p orbitals, which aren't counted, often outweigh it.", "At Hf and Mo, a coarser mesh of k-points may change the gradient by up to a quarter, or by 0.04 × 10²¹ V/m² where it is small."]}, "run_times": {"this_property": ["r²SCAN single point with electric field gradients (6 atoms, 15×15×15 k-mesh): 18 s on 16 vCPUs (AMD EPYC).", "r²SCAN single point with electric field gradients (6 atoms, 12×12×12 k-mesh): 35 s on 4 vCPUs (AMD EPYC).", "r²SCAN single point (6 atoms, 9×9×9 k-mesh): 26 s on 4 vCPUs (AMD EPYC).", "Together these used 8.9 vCPU-minutes."]}}